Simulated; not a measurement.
{"formula": "MoO3", "space_group": "P2_1/c", "property": "a calculation that gave no result", "of": {"calculation": "band gap's change with temperature"}, "method": {"name": "the non-adiabatic theory of Allen, Heine and Cardona, with r²SCAN's electrons and harmonic phonons from displaced atoms in a supercell", "program": "VASP 6.6.1, and our DFT code for the ground state and the response to a field"}, "notes": ["The remaining notes are on the crystal's structure and ground state.", "The gap in r²SCAN is typically 20 to 30% too narrow, by our tests."], "structure": {"cell": {"a": 7.192, "b": 7.62, "c": 10.526, "beta": 131.97}, "sites": [["Mo", "4e", 0.0389, 0.0436, 0.2871], ["Mo", "4e", 0.4589, 0.5349, 0.7083], ["O", "4e", 0.0221, 0.239, 0.7294], ["O", "4e", 0.2073, 0.0139, 0.9976], ["O", "4e", 0.2136, 0.0538, 0.5039], ["O", "4e", 0.284, 0.5351, 0.2835], ["O", "4e", 0.2864, 0.5357, 0.7883], ["O", "4e", 0.4894, 0.739, 0.2071]], "relaxed_in": "r²SCAN", "starting_structure": "a calculated one from the Materials Project"}, "ground_state": {"method": "r²SCAN", "program": "our DFT code", "energy_above_hull_meV_per_atom": 0, "magnetic_order": "none"}, "notes_on_the_results": {"notes": ["In r²SCAN a phonon branch is imaginary or nearly so between the wave vectors that were calculated. Either the crystal is close to a distortion or the interpolation fails, and harmonic averages can't be trusted. A second run, in a wider supercell, could outlast the 20 hours that a run is given here."]}, "run_times": {"this_calculation": ["Our DFT code, r²SCAN single point (32 atoms, 36 k-points): 14 s on 4 vCPUs (AMD EPYC).", "Our DFT code, r²SCAN DFPT permittivity and Born charges with their ground state (32 atoms, 36 k-points, 36-point k-mesh for the density and further k-points of its own for the field's response): 51 s on 16 vCPUs (AMD EPYC).", "The learned potential PET-OMAD, relaxation, and quasi-harmonic phonons in supercells (32-atom unit cell): 5.4 min on 16 vCPUs (AMD EPYC).", "The learned potential PET-MAD, relaxation, and quasi-harmonic phonons in supercells (32-atom unit cell): 5.9 min on 16 vCPUs (AMD EPYC)."]}}